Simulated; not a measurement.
{"formula": "C20H15OPS2", "space_group": "P-1", "property": "refractive index and optical absorption", "method": {"name": "r²SCAN+rVV10 by independent particles, moved to HSE06's gap, without excitons, local fields, phonons or spin–orbit coupling", "program": "dft", "known_error": "In our tests on three crystals of molecules or rare-gas atoms the refractive index was 6 to 9% too high, partly because their relaxed cells are denser than the measured ones."}, "notes": ["Local fields, which are strong in a molecule or a molecular ion, would lower the index most along its bonds, and can halve the birefringence, though they hardly changed a carbonate's.", "The onsets rest on HSE06's gap, which is too narrow in such crystals, and leave out excitons, which lower a real edge and so take back much of that error, or reverse it. In our two tests, that gap lay 0.3 and 0.4 eV above the measured edge of absorption.", "Coordinates of k are in the reciprocal axes of the conventional cell.", "The remaining notes are on the crystal's structure and ground state.", "In a crystal of molecules, the gap in r²SCAN+rVV10 was typically 35 to 45% narrower than by G₀W₀ in our tests."], "structure": {"cell": {"a": 6.161, "b": 8.372, "c": 16.942, "alpha": 79.86, "beta": 83.43, "gamma": 71.66}, "sites": [["C", "2i", -0.0074, 0.3566, 0.1097], ["C", "2i", 0.0519, 0.2417, 0.9907], ["C", "2i", 0.0864, 0.186, 0.5769], ["C", "2i", 0.1285, 0.2902, 0.5074], ["C", "2i", 0.1606, 0.1626, 0.9217], ["C", "2i", 0.153, 0.2747, 0.052], ["C", "2i", 0.2297, 0.6141, 0.9072], ["C", "2i", 0.2432, 0.0295, 0.7968], ["C", "2i", 0.26, 0.6266, 0.6904], ["C", "2i", 0.2669, 0.0817, 0.6227], ["C", "2i", 0.2859, 0.4941, 0.2697], ["C", "2i", 0.3514, 0.2919, 0.4837], ["C", "2i", 0.3658, 0.7378, 0.7104], ["C", "2i", 0.3803, 0.4555, 0.691], ["C", "2i", 0.389, 0.1235, 0.8943], ["C", "2i", 0.4355, 0.049, 0.8235], ["C", "2i", 0.3929, 0.6054, 0.2883], ["C", "2i", 0.4052, 0.3224, 0.2704], ["C", "2i", 0.4917, 0.0809, 0.5982], ["C", "2i", 0.4681, 0.8137, 0.4714], ["H", "2i", -0.0126, 0.3709, 0.4721], ["H", "2i", 0.0385, 0.3935, 0.1619], ["H", "2i", 0.0861, 0.8158, 0.4031], ["H", "2i", 0.082, 0.6755, 0.6756], ["H", "2i", 0.1089, 0.5428, 0.2538], ["H", "2i", 0.2974, 0.3691, 0.6759], ["H", "2i", 0.3369, 0.2384, 0.0554], ["H", "2i", 0.2997, 0.7395, 0.2864], ["H", "2i", 0.3851, 0.5528, 0.874], ["H", "2i", 0.2943, 0.8159, 0.492], ["H", "2i", 0.3201, 0.2372, 0.2552], ["H", "2i", 0.3851, 0.3742, 0.43], ["H", "2i", 0.3649, 0.9997, 0.3674], ["H", "2i", 0.3955, 0.9871, 0.2071], ["H", "2i", 0.5172, 0.1494, 0.9244], ["P", "2i", 0.1861, 0.9539, 0.7117], ["O", "2i", 0.0622, 0.0332, 0.2854], ["S", "2i", -0.0056, 0.8964, 0.1401], ["S", "2i", 0.2432, 0.6861, 0.9943]], "relaxed_in": "r²SCAN+rVV10", "starting_structure": "a measured one from the Crystallography Open Database"}, "values": {"refractive_index_at_long_wavelengths": 1.92, "electronic_permittivity": 3.68, "refractive_index_at_589_nm": 2.02, "refractive_index_at_589_nm_by_polarisation": {"at 32° from b": 1.8, "at 18° from a": 2.04, "at 33° from c": 2.18}, "birefringence_at_long_wavelengths": 0.259, "birefringence_at_589_nm": 0.38, "abbe_number": 10, "onset_of_direct_absorption_at_1_per_μm_eV": 3.15, "onset_above_band_gap_eV": 0.22, "onset_of_direct_absorption_at_10_per_μm_eV": 3.32, "direct_absorption_at_589_nm_per_μm": 0, "efficiency_of_an_ideal_solar_cell_0.5_μm_thick_by_direct_absorption_percent": 3.6}, "ground_state": {"method": "r²SCAN+rVV10", "program": "dft", "energy_above_hull_meV_per_atom": 188, "magnetic_order": "none"}, "notes_on_the_results": {"notes": ["Every transition is moved up by 0.61 eV, which makes the least direct gap 2.93 eV, as in HSE06. That is also its band gap.", "The transition across r²SCAN+rVV10's least direct gap, at the zone-boundary point k = (0, 0, 0.5), is forbidden or nearly so: its Kane energy 2|p|²/m is under 0.01 eV. The first transition at that point whose mean Kane energy is 1 eV or more lies 0.51 eV higher.", "Some polarisation reaches 1 per μm at 3.01 eV, and at 3.99 eV all of them do, a spread of 0.98 eV. The first polarisation lies at 29° from c and the last at 42° from b, 57° apart. In between, the strongest absorption falls back to 1.1 per μm, at 3.90 eV.", "Up to 10 eV, the mean ε₂, smoothed by 0.1 eV, has peaks of 5.0 at 3.5 eV, 4.6 at 5.9 eV and 1.9 at 8.3 eV.", "Sunlight (AM1.5G) offers 2.3 mA/cm² above the band gap of 2.93 eV, of which a film 500 nm thick on a mirror, with no reflection at its front, absorbs 1.5. With only the radiative loss of a perfect absorber with that gap, a film's efficiency would be 3.6%.", "The remaining notes are on the crystal's structure and ground state.", "Its volume ends 6% smaller than in the measured structure from which it began. The calculation leaves out thermal and zero-point expansion."]}, "run_times": {"this_property": ["HSE06 single point with band energies (78 atoms, 12 k-points, bands at 6 k-points): 50 s on 32 vCPUs (Intel Xeon).", "r²SCAN+rVV10 single point with independent-particle optics (78 atoms, 24 k-points, 12-point k-mesh for the optics, 311 bands, k·p interpolation between the k-points): 86 s on 16 vCPUs (Intel Xeon).", "r²SCAN+rVV10 single point with independent-particle optics (78 atoms, 24 k-points, 1 k-point for the optics, 102 empty bands): 73 s on 16 vCPUs (Intel Xeon).", "Together these used 69 vCPU-minutes."]}}